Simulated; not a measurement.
{"formula": "Hf2CoIn", "space_group": "C2/m", "property": "Bader charges", "method": {"name": "r²SCAN, with Bader's analysis of the density", "program": "our DFT code", "known_error": "In our tests on over 100 crystals, our DFT code's and VASP's mean charges of an element differed by 0.01 e in the median, and by about 0.3 e at most, in perchlorates, where our DFT code's match a calculation with all the electrons."}, "notes": ["Sites are numbered by element in the order of the structure's list, and are given only where an element's atoms differ by 0.05 e or more.", "A Bader charge is not an oxidation state: in a salt it's usually smaller, and in an alloy it also counts how the atoms share the space.", "Our own script averages the atoms' charges, and gives any maximum of the density on a bond between two like atoms of a non-metal or metalloid to those atoms.", "Electrons between the atoms, as in an electride, count as an atom's unless the density has a maximum there.", "The values leave out spin–orbit coupling.", "The remaining notes are on the crystal's structure and ground state.", "r²SCAN puts the magnetic metals Cr, Fe and Co too low in energy beside many of their compounds, so one that has been made can seem unstable, most of all where that element is among its competing phases."], "values": {"mean_charges_e": {"Hf": 1.18, "Co": -1.63, "In": -0.73}, "charges_of_unlike_sites_e": {"Hf1": 1.29, "Hf2": 1.08}, "mean_basin_volumes_Å3": {"Hf": 16.5, "Co": 17.6, "In": 26.5}}, "structure": {"cell": {"a": 13.152, "b": 3.312, "c": 7.121, "beta": 96.43}, "sites": [["Hf", "4i", 0.0536, 0, 0.3083], ["Hf", "4i", 0.2322, 0, 0.6771], ["Co", "4i", 0.4062, 0, 0.4205], ["In", "4i", 0.3867, 0, 0.0371]], "relaxed_in": "r²SCAN", "starting_structure": "a calculated one from the Open Quantum Materials Database"}, "ground_state": {"method": "r²SCAN", "program": "our DFT code", "energy_above_hull_meV_per_atom": 52, "magnetic_order": "none"}, "run_times": {"this_property": ["Our DFT code, r²SCAN single point with Bader charges (8 atoms, 640 k-points): 22 s on 16 vCPUs (AMD EPYC)."]}}